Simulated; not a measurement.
{"material": "amorphous Sb₃₄Te₆₆", "nominal_atomic_percent": {"Sb": 34.0, "Te": 66.0}, "how_its_cells_were_made": "A learned potential (a NEP) cooled 6 melts of about 100 atoms (starting temperature 1200 K) at 0.7 to 6.3 K/ps, under 0.3 GPa, and another, PET-MAD, annealed them. VASP, in r²SCAN+rVV10 without spin, then relaxed each glass's atoms and volume at 0 K. The melts were cooled under a load, which was chosen to bring six trial glasses near their measured densities. So fast a quench leaves more disorder than a real glass has, and the composition may really crystallise or unmix.", "cell": "Number 6 of 6. One cell's values scatter about the glass's.", "atoms_in_the_cell": {"Sb": 34, "Te": 66}, "structure": {"method": "A learned potential's quench, last relaxed in r²SCAN+rVV10 by our DFT code.", "cubic_cell_side_angstrom": 15.107, "positions_angstrom": {"Sb": [[1.08, 5.47, 13.04], [7.03, 6.98, 5.34], [10.43, 5.1, 13.02], [9.44, 11.27, 10.72], [12.07, 10.69, 7.41], [6.7, 13.14, 11.01], [4.6, 6.99, 2.04], [2.86, 8.47, 5.35], [0.83, 5.29, 4.5], [1.5, 2.19, 9.55], [11.88, 6.41, 4.88], [12.41, 9.71, 14.76], [6.88, 2.28, 4.47], [9.23, 5.85, 1.7], [9.96, 14.79, 1.15], [9.73, 7.48, 8.53], [1.21, 10.17, 8.58], [13.33, 5.94, 0.79], [1.19, 10.06, 13.22], [0.17, 13.84, 6.66], [6.75, 9.88, 14.3], [6.49, 14.01, 6.44], [2.8, 3.31, 0.95], [5.9, 10.94, 3.47], [13.27, 2.72, 12.08], [14.5, 13.75, 14.64], [9.55, 0.77, 12.06], [6.52, 2.44, 9.6], [3.33, 13.19, 13.36], [6.05, 1.32, 13.86], [5.46, 5.49, 13.43], [2.93, 8.12, 9.75], [12.05, 14.91, 9.33], [10.51, 10.87, 3.58]], "Te": [[2.44, 2.54, 3.82], [13.88, 12.48, 8.88], [5.24, 1.45, 6.66], [1.85, 12.11, 11.2], [9.82, 9.04, 5.81], [6.09, 6.18, 9.99], [14.38, 8.26, 7.5], [14.77, 8.68, 0.79], [13.42, 4.22, 3.78], [8.25, 7.55, 11.1], [14.94, 3.56, 14.76], [7.61, 10.77, 7.21], [11.3, 7.69, 2.21], [8.12, 1.9, 1.11], [11.8, 5.62, 8.02], [9.34, 10.96, 13.67], [1.95, 6.21, 7.92], [14.4, 0.33, 10.89], [8.52, 6.85, 14.19], [5.26, 10.8, 12.07], [1.09, 0.11, 3.56], [14.15, 0.74, 1.71], [11.16, 13.32, 11.7], [1.79, 6.05, 1.93], [3.66, 0.41, 0.64], [1.65, 0.45, 13.64], [9.58, 4.66, 4.49], [13.75, 11.16, 12.68], [5.63, 4.32, 0.95], [3.3, 9.58, 2.78], [5.61, 11.89, 0.83], [12.69, 6.9, 13.27], [5.37, 8.81, 6.82], [0.42, 8.19, 11.04], [11.14, 2.58, 10.19], [2.01, 11.14, 5.99], [5.33, 12.32, 8.42], [4.71, 5.51, 4.64], [3.3, 3.69, 12.76], [9.91, 12.59, 7.82], [9.25, 0.87, 5.3], [11.76, 0.72, 14.25], [10.37, 3.22, 6.86], [3.89, 7.74, 14.22], [7.35, 8.31, 2.78], [4.46, 13.5, 4.45], [6.12, 0.16, 2.67], [2.31, 14.78, 8.13], [11.04, 3.94, 0.48], [14.39, 11.87, 3.28], [12.33, 12.58, 5.08], [7.7, 3.2, 12.17], [11.46, 9.2, 10.08], [1.5, 12.12, 0.51], [8.51, 12.71, 3.52], [3.58, 4.03, 8.47], [14.75, 8.09, 4.72], [7.79, 4.64, 8.26], [15.07, 3.05, 7.29], [14.9, 4.59, 10.65], [13.44, 0.96, 6.7], [12.45, 12.25, 1.28], [4.68, 0.05, 11.42], [8.31, 0.28, 9.21], [7.69, 14.1, 13.75], [11.49, 0.87, 3.28]]}}, "density": {"method": "The volume that VASP's r²SCAN+rVV10 gave after the learned potential's quench.", "known_error": "It was about 4% under the measured density in 32 chalcogenide glasses and films.", "g_per_cm3": 6.05}, "thermal_conductivity": {"method": "Calculated by the harmonic theory of Allen and Feldman, in r²SCAN+rVV10 without spin, by our plane-wave PAW DFT code. That relaxed the cell's atoms again at its volume, to 0.003 eV/Å, and found its force constants by perturbation theory, at 300 eV and Γ. They were interpolated to 4×4×4 wavevectors, with the long-ranged forces of the Born charges. A mode's diffusivity sums its couplings to the others by the heat flux, and we gave that sum's delta function a Gaussian's standard deviation of 0.28 meV, which is four spacings of the lower half of the modes. The modes have Bose–Einstein statistics, and the structure is frozen at every temperature. Anharmonicity, the long free paths of sound waves, any electrons' heat and a film's interfaces are left out.", "known_error": "It usually reads low, and it failed its check on changes. For about 35 chalcogenide glasses and films at room temperature, it gave a median of about 0.75 of the measured value, and 0.6 to 1.15 for eight in ten. Most bulk selenides read about 0.7, as did Ge₂Sb₂Te₅, the best-measured film, while one laboratory's films and two Te-rich glasses mostly read high. It followed the changes among bulk Ge–Ga–Se glasses, but among like tellurides it did worse than assuming none. Other temperatures are unchecked, and many such glasses soften or crystallise below 600 K.", "at_300_k_w_per_m_k": 0.191, "along_x_y_and_z_at_300_k_w_per_m_k": [0.187, 0.191, 0.195], "by_temperature_w_per_m_k": {"100 K": 0.177, "150 K": 0.185, "200 K": 0.189, "250 K": 0.19, "300 K": 0.191, "400 K": 0.192, "500 K": 0.192, "600 K": 0.193}}, "dielectric_response": {"method": "Perturbation theory in r²SCAN+rVV10 by our DFT code, on one shifted k-point, with the ions' part from the harmonic modes at Γ. One soft mode can dominate that part in a cell.", "known_error": "These weren't checked against measurements, and defect levels in a quenched cell's gap can inflate them. In 99 chalcogenide cells the electronic constant was a median 6% above that of a method in VASP, and the static one 9%. In this cell, the program warned that the k-points may be too few for this response.", "electronic_dielectric_constant": 26.1, "static_dielectric_constant": 73.1, "mean_born_charges_e": {"Sb": 3.99, "Te": -2.05}}, "notes_on_the_results": {"remarks": ["4 of the 6 melts showed Bragg peaks at first, and ended amorphous only when cooled again, faster."]}, "run_times": ["r²SCAN+rVV10 relaxation, perturbation theory with a field and Allen–Feldman sums in our DFT code (100 atoms): 3,242 s on 16 vCPUs (AMD EPYC)."]}